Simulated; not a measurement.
{"formula": "Hf6N", "space_group": "P-31c", "property": "orbital make-up of the electronic states", "method": {"name": "r²SCAN, with Löwdin's projections of the states", "program": "our DFT code", "known_error": "In our tests on 61 crystals, our DFT code and VASP agreed within 0.05 eV on a centre and 1 point on a share nine times in ten, but another choice of orbitals often changes a share by 10 to 60% of itself, and typically moves a centre by 0.1 eV, or by 0.3 for an early metal's d and 0.7 for a metal's p."}, "notes": ["Our DFT code projects the states on free atoms' orbitals, made orthogonal by Löwdin's method, and our own script averages over energy, so counts and shares are approximate.", "A shell's centre is the mean energy of the middle 80% of its filled states, over all its element's atoms, and its marks are the means around their 10% and 90% points. Its count includes its share of the bonds, so a formally empty shell has one too.", "What a shell has below the lowest energy that is counted, as in the 2s bands of N, O and F, is left out, so its count can be short.", "Energies are from the Fermi level, and states are counted down to −12 eV. A shell may have gaps between its marks, so its centre is a mean and needn't be a level. Weight in a distant band can pull a mark far out, and the centre too.", "Densities of states are of both spins, and are converged to about 5%, except beside narrow peaks and in dips. Those at the Fermi level are averaged over about 0.1 eV, so beside a steep edge they take in its tail.", "The rest of the states lies in shells that aren't named, such as most elements' outer s, or in no orbital, as between the atoms. Most metals' empty p shells aren't projected on, so their neighbours' counts and shares take in part of that weight.", "These states are calculated without spin–orbit coupling, which would split Hf 5d."], "structure": {"cell": {"a": 5.559, "c": 10.243}, "sites": [["Hf", "12i", 0.007, 0.34, 0.1218], ["N", "2c", "1/3", "2/3", 0.25]], "relaxed_in": "r²SCAN", "starting_structure": "a calculated one from the Open Quantum Materials Database"}, "values": {"filled_shells": {"Hf 5d": {"electrons_per_atom": 2.9, "centre_eV": -1.67, "lower_mark_eV": -4.5, "upper_mark_eV": -0.4}, "N 2p": {"electrons_per_atom": 4.1, "centre_eV": -5.07, "lower_mark_eV": -6.1, "upper_mark_eV": -2.3}}, "states_at_the_fermi_level_per_eV_per_atom": 0.65, "mean_states_per_eV_per_atom_in_ranges_from_the_fermi_level": {"−1.5 to 0 eV": 0.93, "−0.3 to 0 eV": 0.54, "0 to 0.3 eV": 0.57, "0 to 1.5 eV": 0.84}, "shares_at_the_fermi_level_percent": {"Hf 5d": 90, "N 2p": 1, "the rest": 9}, "states_at_the_fermi_level_per_eV_per_atom_of_its_element": {"Hf 5d": 0.68, "N 2p": 0.059}}, "ground_state": {"method": "r²SCAN", "program": "our DFT code", "energy_above_hull_meV_per_atom": 0, "magnetic_order": "none"}, "notes_on_the_results": {"notes": ["Within 1.5 eV of the Fermi level the density of states, per eV and atom and averaged over about 0.1 eV, is highest (1.30) at −0.80 eV. It stays above half of that from −2.33 to −0.38 eV, which reaches beyond those 1.5 eV. Within 1.5 eV of the Fermi level it is lowest (0.34) at +0.40 eV."]}, "run_times": {"this_property": ["Our DFT code, r²SCAN single point with density of states (14 atoms, 256 k-points, 1,372-point k-mesh for the density of states): 56 s on 16 vCPUs (AMD EPYC)."]}}